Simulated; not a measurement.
{"formula": "Zr6PtIn2", "space_group": "P-62m", "property": "magnetic ground state among collinear orders", "method": {"name": "r²SCAN", "program": "dft", "known_error": "On metals with no moment on V to Ni or in an f shell in our tests, it told rightly whether a magnet has a net moment or is an antiferromagnet in 4 of 7, gave moments to 7 of 18 that have no magnetic order, and made weak magnets' moments several times too large. Its competing phases and elements may have used any of our builds. Put on one zero, their energies agreed within 0.13 meV per atom in nine of ten, but about one magnetic run in fifty ended in another state."}, "notes": ["The moments are spins alone, and a site's is that within a sphere whose radius is about 0.4 of its atom's shortest bond.", "A label such as Zr1 counts that element's sites, in the structure's order.", "The values with spin–orbit coupling rest on a further run, with no atom moved and the spins started along c. All the others leave it out."], "caution": "Some of these results are doubtful; see the notes after them.", "values": {"magnetic_order": "antiferromagnetic", "kind_of_order_is_decided_in_this_method": false, "net_moment_μB_per_formula_unit": 0.0, "site_moments_μB": {"Zr1": [0.4, -0.4, 0.24, -0.24]}, "with_spin_orbit": {"sizes_of_spin_moments_μB": {"Zr": {"from": 0.0, "to": 0.37}}}, "without_it_on_the_same_k_points": {"sizes_of_spin_moments_μB": {"Zr": {"from": 0.0, "to": 0.37}}}, "list_of_orders": [{"order": "the ground state's order (spins opposed in all of the Zr1–Zr1 pairs at 3.48 Å)", "energy_meV_per_magnetic_atom": -3.4}, {"order": "no moments", "energy_meV_per_magnetic_atom": 0}]}, "structure": {"cell": {"a": 8.169, "c": 3.474}, "sites": [["Zr", "3f", 0.3957, 0, 0], ["Zr", "3g", 0.7438, 0, 0.5], ["Pt", "1a", 0, 0, 0], ["In", "2d", "1/3", "2/3", 0.5]], "relaxed_in": "r²SCAN", "starting_structure": "a calculated one from the Alexandria database"}, "ground_state": {"method": "r²SCAN", "program": "dft", "energy_above_hull_meV_per_atom": 15}, "notes_on_the_results": {"notes": ["By their coarse meshes of k-points, the list's energies can be several meV off.", "The magnetic order is undecided, since the lowest states are too close to rank with confidence. The values are for one of them. Spins are opposed in all of the Zr1–Zr1 pairs at 3.47 Å and in 2/3 at 4.34 Å. DFT often gives a metal weak moments that the real one lacks, so this one's may not be real.", "This is the lowest state found from 11 collinear starts. The list's distances and energies, per magnetic atom, are from rougher runs with fewer k-points, on the structure relaxed from parallel spins. With the two compared states relaxed and with the full k-points, this state lies 3.9 meV per magnetic atom below the state without moments. The atoms that count as magnetic here are half of the Zr."]}}